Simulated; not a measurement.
{"formula": "K2Cd(SeO3)2", "space_group": "R-3m", "property": "large polarons", "method": {"name": "r²SCAN, by Fröhlich's model and Feynman's solution of it, from the band masses, the Born charges and the vibrations at Γ", "program": "dft", "known_error": "In our tests on six simple semiconductors and halides, the electrons' coupling lay within 20% of the value that follows from measurements in five (listed by Devreese, arXiv:cond-mat/0004497) and was half of it in CuCl (whose measured phonon we took from memory), and holes, edges of d or f bands and compounds of Pb, Bi or Po weren't tested."}, "notes": ["Spin–orbit coupling is left out. Where an edge is made of the levels of Se, other than s levels, it can change that carrier's mass severalfold, and the other values change with the mass.", "Masses are in electron masses, at the polar phonons' energy from each band edge, and α is the Fröhlich coupling. The model leaves out short-range forces, which can trap a carrier whatever its α.", "Here k is in the reciprocal vectors of the cell that is given.", "The remaining notes are on the crystal's structure and ground state.", "The gap in r²SCAN is typically 20 to 30% too narrow, by our tests."], "caution": "Some of these results are doubtful; see the notes after them.", "structure": {"cell": {"a": 5.699, "c": 18.914}, "sites": [["K", "6c", 0, 0, 0.196], ["Cd", "3a", 0, 0, 0], ["Se", "6c", 0, 0, 0.3762], ["O", "18h", 0.1561, 0.8439, 0.5861]], "relaxed_in": "r²SCAN", "starting_structure": "a measured one from the Crystallography Open Database"}, "values": {"electron_frohlich_coupling": 3.62, "electron_polaron_binding_meV": 144, "electron_polaron_mass_m_e": 1.7, "hole_frohlich_coupling": 13.3, "hole_polaron_binding_meV": null, "hole_polaron_mass_m_e": null, "mean_longitudinal_polar_phonon_meV": 38}, "ground_state": {"method": "r²SCAN", "program": "dft", "energy_above_hull_meV_per_atom": 0, "magnetic_order": "none"}, "notes_on_the_results": {"notes": ["ε∞ is 3.01 and ε₀ is 8.62, and 1/ε∞ − 1/ε₀, as a mean over directions, is 0.212. The longitudinal polar modes that screen most lie between 18 and 102 meV. One mean stands for them only roughly.", "Electrons, at Γ: the conductivity mass is 0.70, and α uses ⟨√m⟩² = 0.73. Summed over the polar modes, α is 3.62, and with a mean phonon of 38 meV the length √(ħ/2mω) is 11.8 Å. The polaron is bound by 144 meV, and its mass is 1.7.", "Holes, at a point near k = (0.34, 0.31, 0.26): the conductivity mass is 7.5, and α uses ⟨√m⟩² = 9.9. Summed over the polar modes, α is 13.28, and with a mean phonon of 37 meV the length √(ħ/2mω) is 3.2 Å. The polaron is bound by 808 meV, and its mass is 14000. With the band's anisotropy, the coupling is taken to add to the polaron's mass as α = 18.04 would in a round band. By direction and band, the masses run from about 4.1 to 80 or more, so one mass stands for them only roughly. The polaron's binding and mass count as no value, since so strongly coupled a carrier may well trap itself and hop, which a large polaron's model doesn't describe.", "The lowest vibration at Γ, at 13 cm⁻¹, is too near zero to tell whether the crystal would distort."]}, "run_times": {"this_property": ["r²SCAN DFPT Γ-point phonons, permittivity and Born charges with their ground state (11 atoms, 4×4×4 k-mesh, further k-points of its own for the field's response): 27 s on 16 vCPUs (Intel Xeon).", "r²SCAN single point with band energies (11 atoms, 4×4×4 k-mesh, bands at 56 k-points): 16 s on 4 vCPUs (Intel Xeon).", "r²SCAN single point with band energies (11 atoms, 4×4×4 k-mesh, bands at 393 k-points): 12 s on 16 vCPUs (Intel Xeon).", "Together these used 11 vCPU-minutes."]}}